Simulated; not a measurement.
{"reaction": "Zn(NEtMe)2 → ZnH(NEtMe) + MeN=CHMe", "what": "β-Hydride elimination from NEtMe in bis(ethylmethylamido)zinc, in the gas", "ligands": {"NEtMe": "ethylmethylamido"}, "about": "Each species is calculated as one uncharged molecule in vacuum, in its lowest form found, whatever its form in a real solid, liquid or vapour. Molecules are chosen to fill series, and some have never been made.", "series": ["β-Hydride elimination from NEtMe in M(NEtMe)2, in the gas", "β-Hydride elimination from X in ZnX2, in the gas", "β-Hydride elimination from NEtMe in Zn(NEtMe)Z, in the gas"], "method": {"program": "The DFT code, in Gaussian basis sets, with all electrons and scalar relativity (X2C).", "structures": "Shapes, conformers and spins were searched with the learned potential OrbMol-v2. The lowest few of each spin were then relaxed in PBE0-D3(BJ), which also gave the harmonic vibrations. That used x2c-TZVPPall on C and H, and the energies' basis on other atoms.", "energies": "Single points on those structures, each with a search for lower electronic states, in x2c-TZVPPall (quadruple zeta from K on) with added diffuse functions, and with no counterpoise correction. Open shells are unrestricted, and so is a singlet where that lowers it. Each species has the spin that is lowest in ωB97M-V, which is the main method. ωB97M(2) is a double hybrid.", "CCSD(T)": "On restricted Hartree–Fock orbitals, in x2c-TZVPPall, plus MP2's change on going to x2c-QZVPPall with added diffuse functions. Hf to Hg instead have cc-pwCVTZ-PP and cc-pwCVQZ-PP, with core potentials. The valence is correlated, with any shells just under it, and the rest is frozen. It isn't extrapolated to a complete basis.", "thermal_terms": "An ideal gas at 1 bar, of rigid rotors with PBE0-D3(BJ)'s unscaled harmonic vibrations. The entropy of modes under about 100 cm⁻¹ is damped by Grimme's formula. Only one conformer counts, so entropies and free energies of floppy molecules are rough. All the methods share these terms, and the spin–orbit shift.", "charges_and_bond_orders": "Intrinsic charges and spin populations come from the DFT code's own form of intrinsic atomic orbitals, and bond orders are Wiberg–Mayer indices in similar orbitals.", "spin_orbit_coupling": "Only degenerate radicals' first-order lowering is counted, from their PBE0 orbitals, or for a free atom from the DFT code's built-in PBE atom."}, "check_against_measurements": "This kind of step is unchecked, as the check had no such case. On 16 measured enthalpies of reductive elimination (of H2, CH4, SiH4 or a halogen, mostly from groups 13 and 14), ωB97M-V is off by a mean of 11 kJ/mol (3.7%), and passes the marks that were set beforehand.", "check_of_the_search": "Of 139 random reactions that were searched again, with 2.5 times the effort and other random starts, 0 of 263 species and 2 of 32 saddles came out over 4 kJ/mol lower. The largest fall in a barrier was 41 kJ/mol (13%). The reaction enthalpies moved by a mean of 0.1 kJ/mol (0.04%). That leaves out 1 whose repeat hadn't ended.", "products_less_reactants": {"enthalpy_at_298_K_kJ_per_mol": {"ωB97M-V": 77.6, "PBE0-D3(BJ)": 87.6, "r²SCAN-D4": 81.7, "ωB97M(2)": 83.9, "CCSD(T)": 90.0}, "agreement": "The 5 values agree on its sign. They span 12 kJ/mol, or 16% of ωB97M-V's.", "its_parts_kJ_per_mol": {"ωB97M-V electronic energy": 95.4, "spin–orbit shift": 0.0, "PBE0-D3(BJ) zero-point energy": -17.7, "heating to 298 K": -0.1}, "PBE0-D3(BJ)_entropy_at_298_K_J_per_mol_K": 171, "ωB97M-V_Gibbs_energy_at_1_bar_kJ_per_mol": {"298 K": 27, "500 K": -12, "700 K": -50}, "D3(BJ)_dispersion's_part_of_PBE0's_value_kJ_per_mol": 12.3}, "barrier": {"path": "One step, in the reactant's spin, in which a hydrogen moves from the ligand's β carbon to the centre, through a four-membered ring. No other mechanism was searched, and one may be faster.", "search": "It's the lowest found in 32 tries with the learned potential OrbMol-v2, refined in PBE0-D3(BJ). Only the potential's own saddle, which lies close by, was followed downhill to both sides.", "check_against_measurements": "This reaction counts as unchecked, as the check had too few cases like it. A check on 9 measured activation energies (of β-hydride elimination from alkyls of B, Al and Ga, and of the decay of SiH4, Si2H6 and GeH4) missed its marks, as only 5 gave a saddle in PBE0. With ωB97M-V added for such saddles, 9 of the same cases give one, and ωB97M-V is off by a mean of 10 kJ/mol (6.3%), and most on Si2H6, whose saddle lies under its products. Its changes between like molecules are 83% off, and too few are clear for a verdict.", "from_the_separate_reactants_to_the_saddle_without_tunnelling": {"enthalpy_at_298_K_kJ_per_mol": {"ωB97M-V": 169.3, "PBE0-D3(BJ)": 167.1, "r²SCAN-D4": 156.1, "ωB97M(2)": 171.6, "CCSD(T)": 166.9}, "agreement": "The 5 values agree on its sign. They span 15 kJ/mol, or 9% of ωB97M-V's.", "its_parts_kJ_per_mol": {"ωB97M-V electronic energy": 186.0, "spin–orbit shift": 0.0, "PBE0-D3(BJ) zero-point energy": -15.5, "heating to 298 K": -1.2}, "PBE0-D3(BJ)_entropy_at_298_K_J_per_mol_K": -6, "ωB97M-V_Gibbs_energy_at_1_bar_kJ_per_mol": {"298 K": 171, "500 K": 171, "700 K": 171}, "D3(BJ)_dispersion's_part_of_PBE0's_value_kJ_per_mol": -2.5}, "saddle_in_PBE0-D3(BJ)": {"imaginary_wavenumber_cm⁻¹": 672, "breaking": [{"bond": "C–H", "length_Å": 1.629, "order": 0.42}, {"bond": "Zn–N", "length_Å": 2.03, "order": 0.18}], "forming": [{"bond": "Zn–H", "length_Å": 1.679, "order": 0.18}], "moving_hydrogen's_intrinsic_charge_e": -0.36, "centre's_intrinsic_charge_e": 1.43, "atoms_Å": "Zn 0.000 0.000 0.000; C -0.838 0.379 2.854; C -0.346 1.272 1.753; N 0.940 1.159 1.376; C 1.479 2.339 0.724; H -0.419 -0.624 2.766; H -1.926 0.320 2.869; H -0.489 0.799 3.801; H -0.820 2.260 1.730; H -1.373 0.762 0.595; H 0.935 2.624 -0.193; H 1.458 3.208 1.392; H 2.516 2.156 0.445; C 2.789 -0.880 -0.974; C 1.679 -1.603 -1.703; N 0.369 -1.103 -1.382; C -0.666 -1.729 -2.161; H 2.673 -0.962 0.110; H 3.762 -1.296 -1.240; H 2.793 0.182 -1.232; H 1.846 -1.512 -2.789; H 1.746 -2.683 -1.484; H -1.647 -1.324 -1.910; H -0.509 -1.572 -3.239; H -0.707 -2.819 -2.003"}}, "rates": {"method": "Transition-state theory for this one path, with no tunnelling or recrossing. It's capped where the step or its reverse would outrun the collisions of hard spheres 5 Å across. It's the forward rate alone, in the high-pressure limit, so a small molecule at a reactor's pressure can be far slower, and a surface far faster. The rates aren't checked against measurements, and an error of 10 kJ/mol changes one 8-fold at 300 °C. The methods share their entropies, whose error can be tenfold too, and isn't in the spread.", "200 °C": {"log10_of_the_rate_per_s": {"ωB97M-V": -5.9, "PBE0-D3(BJ)": -5.7, "r²SCAN-D4": -4.5, "ωB97M(2)": -6.2, "CCSD(T)": -5.6}, "spread_across_methods_in_powers_of_ten": 1.7, "in_ωB97M-V": {"set_by": "the saddle", "ΔH_kJ_per_mol": 169, "log10_of_the_prefactor_of_exp(−ΔH/RT)_per_s": 12.8}}, "300 °C": {"log10_of_the_rate_per_s": {"ωB97M-V": -2.5, "PBE0-D3(BJ)": -2.3, "r²SCAN-D4": -1.3, "ωB97M(2)": -2.7, "CCSD(T)": -2.3}, "spread_across_methods_in_powers_of_ten": 1.4, "in_ωB97M-V": {"set_by": "the saddle", "ΔH_kJ_per_mol": 169, "log10_of_the_prefactor_of_exp(−ΔH/RT)_per_s": 12.9}}, "400 °C": {"log10_of_the_rate_per_s": {"ωB97M-V": -0.1, "PBE0-D3(BJ)": 0.0, "r²SCAN-D4": 0.9, "ωB97M(2)": -0.3, "CCSD(T)": 0.1}, "spread_across_methods_in_powers_of_ten": 1.2, "in_ωB97M-V": {"set_by": "the saddle", "ΔH_kJ_per_mol": 169, "log10_of_the_prefactor_of_exp(−ΔH/RT)_per_s": 13.0}}}, "species": [{"species": "Zn(NEtMe)2", "name": "bis(ethylmethylamido)zinc", "formula": "C6H16N2Zn", "spin": "singlet", "starts_relaxed": {"by the learned potential": 32, "by DFT, until clearly higher": 3}, "in_PBE0-D3(BJ)": {"bonds_to_the_centre": [{"ligand": "NEtMe", "count": 2, "distances_Å": {"Zn–N": 1.795}, "bond_order": 0.53, "relaxed_force_constant_N_per_m": 357, "ligand's_intrinsic_charge_e": -0.67}], "angles_degrees": {"N–Zn–N": [179]}, "centre's_charge_e": {"intrinsic": 1.34, "Bader": 1.06}, "dipole_moment_D": 0.23, "highest_filled_level_eV": -5.64, "orbital_gap_eV": 5.38, "zero_point_energy_kJ_per_mol": 575.3, "entropy_at_298_K_J_per_mol_K": 479, "strongest_harmonic_infrared_bands_[cm⁻¹,km/mol]": [[1219, 136], [1284, 142], [2937, 202], [2951, 496], [3095, 112]], "atoms_Å": "Zn 0.000 0.000 0.000; C -2.312 0.537 1.847; C -1.279 1.637 1.951; N -0.166 1.435 1.065; C 0.815 2.482 1.147; H -1.878 -0.435 2.101; H -2.718 0.476 0.833; H -3.146 0.714 2.528; H -0.931 1.706 2.996; H -1.763 2.605 1.736; H 0.387 3.465 0.893; H 1.241 2.573 2.159; H 1.645 2.303 0.460; C -1.052 -0.258 -2.806; C -0.294 -1.504 -2.403; N 0.202 -1.437 -1.056; C 0.914 -2.622 -0.661; H -0.411 0.627 -2.750; H -1.419 -0.334 -3.830; H -1.916 -0.097 -2.154; H -0.956 -2.379 -2.520; H 0.537 -1.664 -3.111; H 1.275 -2.543 0.367; H 0.279 -3.520 -0.716; H 1.790 -2.812 -1.301"}}, {"species": "ZnH(NEtMe)", "name": "(ethylmethylamido)hydridozinc", "formula": "C3H9NZn", "spin": "singlet", "starts_relaxed": {"by the learned potential": 32, "by DFT, until clearly higher": 1}, "in_PBE0-D3(BJ)": {"bonds_to_the_centre": [{"ligand": "H", "count": 1, "distances_Å": {"Zn–H": 1.503}, "bond_order": 0.64, "relaxed_force_constant_N_per_m": 238, "ligand's_intrinsic_charge_e": -0.46}, {"ligand": "NEtMe", "count": 1, "distances_Å": {"Zn–N": 1.807}, "bond_order": 0.44, "relaxed_force_constant_N_per_m": 344, "ligand's_intrinsic_charge_e": -0.71}], "angles_degrees": {"H–Zn–N": [178]}, "centre's_charge_e": {"intrinsic": 1.17, "Bader": 0.87}, "dipole_moment_D": 0.52, "highest_filled_level_eV": -5.71, "orbital_gap_eV": 5.33, "zero_point_energy_kJ_per_mol": 304.7, "entropy_at_298_K_J_per_mol_K": 356, "strongest_harmonic_infrared_bands_[cm⁻¹,km/mol]": [[517, 66], [1217, 72], [2016, 118], [2939, 81], [2953, 242]], "atoms_Å": "Zn 0.000 0.000 0.000; H 1.494 -0.161 0.048; C -1.665 1.950 1.570; C -2.549 1.107 0.676; N -1.798 0.155 -0.093; C -2.625 -0.654 -0.947; H -1.118 1.324 2.282; H -2.250 2.667 2.146; H -0.938 2.517 0.979; H -3.301 0.591 1.298; H -3.124 1.772 0.009; H -3.188 -0.046 -1.673; H -2.028 -1.368 -1.519; H -3.366 -1.234 -0.375"}}, {"species": "MeN=CHMe", "name": "N-methylethanimine", "formula": "C3H7N", "smiles": "CC=NC", "spin": "singlet"}], "run_times": ["search over shapes, conformers and spins, with the learned potential OrbMol-v2, 3 runs (11 to 25 atoms): 27 to 89 s each on 4 vCPUs (AMD EPYC).", "PBE0-D3(BJ) relaxations and vibrations, in the DFT code (25 atoms): 481 s on 8 vCPUs (AMD EPYC).", "single points in four functionals, with PBE0's charges and bond orders, in the DFT code, 2 runs (25 atoms): 199 to 202 s each on 8 vCPUs (AMD EPYC).", "PBE0-D3(BJ) relaxations and vibrations, in the DFT code, 2 runs (11 to 14 atoms): 15 to 154 s each on 4 vCPUs (AMD EPYC).", "single points in four functionals, with PBE0's charges and bond orders, in the DFT code, 2 runs (11 to 14 atoms): 34 to 127 s each on 4 vCPUs (AMD EPYC).", "CCSD(T) in a triple-zeta basis, and MP2 in a quadruple-zeta one, in the DFT code, 2 runs (25 atoms): 27 to 33 s each on one H200.", "CCSD(T) in a triple-zeta basis, and MP2 in a quadruple-zeta one, in the DFT code (14 atoms): 65 s on 16 vCPUs (AMD EPYC).", "CCSD(T) in a triple-zeta basis, and MP2 in a quadruple-zeta one, in the DFT code (11 atoms): 12 s on 8 vCPUs (AMD EPYC).", "search for the saddle point, with the learned potential OrbMol-v2 (25 atoms): 438 s on 4 vCPUs (AMD EPYC).", "PBE0-D3(BJ) saddle search and vibrations, in the DFT code (25 atoms): 214 s on 8 vCPUs (AMD EPYC)."]}